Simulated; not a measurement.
{"formula": "Hg3Tl6SeS2", "space_group": "C2/m", "property": "optical response and colour of a metal", "method": {"name": "r²SCAN+rVV10", "program": "dft", "known_error": "In our tests on 21 metals, its reflectance near 633 nm missed the measured one by 4 percentage points in the median, but by 19 to 28 in copper, TiN and AuAl₂, and in an earlier test by 38 in VN."}, "notes": ["The spectrum is that of independent particles, without local fields or spin–orbit coupling. The free electrons' damping isn't calculated, but taken as 0.1 eV. The transitions between bands are smeared by 0.1 eV, and their lifetimes, which would smooth peaks and dips, are left out.", "A reflectance is a flat surface's at normal incidence, and the colour is that of its mirror reflection in daylight. They and ε are means over polarisations. The film is free-standing and has that mean ε, and the sunlight is AM1.5G. The sphere is far smaller than the wavelength, and a value for a range is a mean over photon energy.", "The lowest plasmon is taken as the first energy at which ε₁ rises through zero with an ε₂ under 2, or under 5 if that zero is sharp. The strongest peak of energy loss can lie far higher. Over 8 eV ε₁ often grazes zero, so the plasmon can be many eV wide, and another zero could have counted. Its energy hasn't been tested against measurement."], "values": {"unscreened_plasma_energy_of_free_electrons_eV": 2.71, "least_unscreened_plasma_energy_over_polarisations_eV": 2.57, "polarisation_of_plasmon_and_onset": "in the direction in which the crystal conducts best", "lowest_plasmon_eV": 10.17, "interband_onset_eV": null, "reflectance_percent": {"450 nm": 52, "550 nm": 43, "633 nm": 41, "650 nm": 40}, "permittivity_at_633_nm": {"ε1": 14, "ε2": 10}, "interband_ε2": {"0.5 eV": 2.2, "0.75 eV": 1.3, "1 eV": 1.5, "1.25 eV": 2.6, "1.5 eV": 6.4, "2 eV": 10, "3 eV": 25, "5 eV": 3.9}, "colour_CIELAB": {"L*": 72, "a*": 1, "b*": -9, "C*": 9}, "sunlight_absorbed_by_an_opaque_piece_percent": 59, "daylight_through_a_10_nm_film_percent": 29, "width_of_hyperbolic_range_eV": 0.0, "absorption_of_a_small_sphere_in_water_um2_per_um3": {"400 to 700 nm": 7.2, "700 to 1350 nm": 1.9}, "mean_interband_ε2_from_800_to_2500_nm": 2.5}, "structure": {"cell": {"a": 7.403, "b": 12.785, "c": 7.897, "beta": 107.92}, "sites": [["Hg", "2a", 0, 0, 0], ["Hg", "4g", 0, 0.3424, 0], ["Tl", "4i", 0.2248, 0, 0.7111], ["Tl", "8j", 0.245, 0.3281, 0.7183], ["Se", "2d", 0, 0.5, 0.5], ["S", "4h", 0, 0.1689, 0.5]], "relaxed_in": "r²SCAN+rVV10", "starting_structure": "a calculated one from the Alexandria database"}, "ground_state": {"method": "r²SCAN+rVV10", "program": "dft", "energy_above_hull_meV_per_atom": 52, "magnetic_order": "none"}, "notes_on_the_results": {"notes": ["The free electrons' plasma energy is 2.71 eV (2.9 nearly perpendicular to the ab plane, 2.6 at 4° from a and 2.6 along b). The plasmon is given for light polarised in the direction in which the crystal conducts best. That polarisation's ε₁ first rises through zero at 0.71 eV, but with an ε₂ of 4.4 that is too damped to count as a plasmon. With such a loss a zero counts only if its width is under a fifth of its energy, and this one's width is 0.16 eV, which depends on the assumed damping. The lowest zero that is sharp, or has little loss, is the plasmon at 10.17 eV.", "Up to 8 eV, the mean ε₂ of the transitions between bands has a local peak of 25 at 3.0 eV. For light polarised in the direction in which the crystal conducts best, the ε₂ of the transitions between bands is already over 1 at 0.3 eV, the lowest energy that is looked at, so no onset is given. A clear window, in which it stays under 1 just above the plasmon, is looked for only where the plasmon lies under 5 eV.", "At 633 nm, depending on the polarisation, the reflectance runs from 39 to 43%, a contrast of 5 points by the unrounded values.", "Between 0.5 and 5 eV, a small sphere of it in water absorbs with its most prominent peak at 0.65 eV, where its cross-section for each volume is 17 μm² per μm³ and ε is −2.7 + 3.3i for the polarisation that absorbs most. By 5 eV that cross-section has risen further, to 124. The sphere's plasmon needs ε₁ near −3.5 and a small ε₂.", "From 2.99 eV to 3.19 eV, ε₁ is negative for one polarisation and positive for another. But to count as hyperbolic it has to be larger in size than ε₂ in both, and no such range is 0.05 eV wide. Within that stretch it comes nearest at 3.08 eV, where ε is −3.4 + 25i perpendicular to the ab plane and 3.7 + 24i along a."]}, "run_times": {"this_property": ["r²SCAN+rVV10 single point with independent-particle optics (12 atoms, 180 k-points, 180 bands, k·p interpolation between the k-points): 60 s on 16 vCPUs (AMD EPYC)."]}}